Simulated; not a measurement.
{"formula": "CeIr3B2", "space_group": "P6/mmm", "property": "relaxed structure and formation energy", "method": {"name": "r²SCAN", "program": "our DFT code", "known_error": "On alloys and other crystals with few anions or none in our tests, it missed measured formation enthalpies by 0.05 eV per atom and volumes by 1.5% on average."}, "notes": ["A learned potential took the relaxation's first steps, and DFT finished it. No distortion of lower symmetry was looked for, except any that an order of spins or orbitals brings, so the crystal may be unstable against one.", "The values with spin–orbit coupling rest on a further run, with no atom moved and the spins started along c. All the others leave it out. In our tests on six compounds, our DFT code and VASP differed by 0.01 eV per atom on average in the coupling's effect on the formation energy.", "The hull is built from a list of measured and predicted phases of these elements, in the same method. Most of those were relaxed by a learned potential and then loosely by DFT, which in a few left the potential's cell as it was.", "In our tests the cohesive energies of 22 transition metals missed by 0.4 eV per atom on average, and a compound carries its elements' errors in proportion.", "The states at the Fermi level are averaged over about 0.1 eV.", "The formation energy is relative to fcc Ce, fcc Ir and α-rhombohedral B.", "Our list of phases has no other structure of this formula, so none was compared.", "r²SCAN leaves the 4f electron of trivalent Ce at the Fermi level, which can make an insulator a metal. A partly filled 4f shell has several states in r²SCAN, and a calculation can end in one that is up to 0.1 eV per atom above the lowest.", "r²SCAN can give a metal moments that are too large, or that the real one lacks, and can choose the wrong order.", "The moment on Ce is the spin alone, without the orbital moment, which opposes the spin and is usually larger."], "caution": "Some of these results are doubtful; see the notes after them.", "values": {"formation_energy_eV_per_atom": -0.751, "energy_above_hull_meV_per_atom": 5, "cohesive_energy_eV_per_atom": 7.04, "band_gap_eV": 0.0, "states_at_fermi_level_per_eV_per_atom": 0.36, "unenhanced_sommerfeld_coefficient_mJ_per_K2_per_mol_of_atoms": 0.85, "density_g_per_cm3": 15.04, "volume_Å3_per_atom": 13.59, "magnetic_order": "ferromagnetic", "kind_of_order_is_decided_in_this_method": false, "net_moment_μB_per_formula_unit": 0.86, "formation_energy_with_spin_orbit_eV_per_atom": -0.732, "band_gap_with_spin_orbit_eV": 0.0, "states_at_fermi_level_with_spin_orbit_per_eV_per_atom": 0.4, "dimensions_of_bonding": 3, "is_polar": false, "nearest_neighbours_Å": {"Ir–B": 2.21, "Ce–Ce": 3.05}, "neighbours": {"Ce": "2 Ce at 3.05 Å, 12 Ir at 3.17 Å and 6 B at 3.21 Å", "Ir": "4 B at 2.21 Å, 6 Ir (4 at 2.78 and 2 at 3.05 Å) and 4 Ce at 3.17 Å", "B": "6 Ir at 2.21 Å and 3 Ce at 3.21 Å"}, "lowest_mixture_of_other_formulas": [{"formula": "Ce2Ir5B4", "space_group": "Fmmm", "share_of_atoms": 0.458, "formation_energy_eV_per_atom": -0.806, "structure_is_from": "Alexandria"}, {"formula": "Ce2Ir9B6", "space_group": "P6/mmm", "share_of_atoms": 0.354, "formation_energy_eV_per_atom": -0.663, "structure_is_from": "Alexandria"}, {"formula": "Ce2Ir5B2", "space_group": "R-3m", "share_of_atoms": 0.188, "formation_energy_eV_per_atom": -0.811, "structure_is_from": "the Materials Project"}], "energy_above_that_mixture_meV_per_atom": 5}, "measured": ["Measured at an unlisted temperature: a = 5.520 Å and c = 3.066 Å (Sologub et al., Journal of Alloys and Compounds, 2003; COD 1510964). The relaxed volume is 0.8% larger.", "Measured on CeIr3B2 (phase not stated): Sommerfeld coefficient 7.33 mJ/(K²·mol of atoms) (low-temperature specific heat).", "Measured on CeIr3B2 (phase not stated): band gap 0 eV (a metal, no gap).", "Measured: volume 13.48 Å³/atom (diffraction)."], "structure": {"cell": {"a": 5.559, "c": 3.047}, "sites": [["Ce", "1a", 0, 0, 0], ["Ir", "3g", 0.5, 0, 0.5], ["B", "2c", "1/3", "2/3", 0]], "relaxed_in": "r²SCAN", "before_relaxation": {"source": "a measured one from the Crystallography Open Database", "space_group": "P6/mmm", "cell": {"a": 5.52, "c": 3.066}, "sites": [["Ce", "1a", 0, 0, 0], ["Ir", "3g", 0.5, 0, 0.5], ["B", "2c", "1/3", "2/3", 0]]}}, "notes_on_the_results": {"notes": ["The relaxed crystal is itself among the listed phases, one from the Materials Project, and the Materials Project or the COD lists a sample in its space group.", "The magnetic order is undecided, since the lowest states are too close to rank with confidence."]}, "run_times": {"relaxation_and_ground_state": ["Our DFT code, r²SCAN single point, 10 runs: from 11 s (6 atoms, 175 k-points, spin-polarised) to 62 s (12 atoms, 7×7×7 k-mesh, spin-polarised, light settings) on 4 vCPUs (AMD EPYC), summing to 6.4 min.", "Our DFT code, r²SCAN single point, 6 runs (spin-polarised): from 32 s (12 atoms, 312 k-points, light settings) to 2.5 min (24 atoms, 192 k-points, light settings) on 16 vCPUs (AMD EPYC), summing to 7.0 min.", "Our DFT code, r²SCAN relaxation, 5 runs (spin-polarised): from 42 s (6 atoms, 588 k-points, 8 steps) to 4.0 min (12 atoms, 800 k-points, 5 steps) on 16 vCPUs (AMD EPYC), summing to 9.2 min.", "Our DFT code, r²SCAN single point with band energies (6 atoms, 1,600 k-points, bands at 228 k-points, spin-polarised): 22 s on 16 vCPUs (AMD EPYC).", "Our DFT code, r²SCAN single point with density of states (6 atoms, 270 k-points, 2,160-point k-mesh for the density of states, spin-polarised): 36 s on 4 vCPUs (AMD EPYC).", "Our DFT code, r²SCAN+SOC single point with density of states (6 atoms, 270 k-points, 2,160-point k-mesh for the density of states): 45 s on 16 vCPUs (AMD EPYC).", "Together these used 5.1 vCPU-hours."]}}